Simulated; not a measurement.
{"formula": "Sn", "space_group": "Fd-3m", "property": "core-level shift in X-ray photoemission", "of": {"line": "Sn 3d", "reference": "white tin, in space group 141"}, "method": {"name": "r²SCAN without spin–orbit coupling, with a core electron taken out of one atom in a supercell of 32 atoms, and the valence electrons relaxed (ΔSCF). Our own script subtracts the reference crystal's result", "program": "VASP 6.6.1", "known_error": "In our tests on 43 lines of metals it missed the measured shifts by 0.3 eV on average, and Pd's and Pt's in intermetallics were about 0.6 too high."}, "notes": ["A positive shift is a higher binding energy than the reference's. The initial-state part is from the level's depth in the ground state, and the screening part is positive where the hole is screened less well than in the reference. Satellites, vibrations and surfaces are left out.", "The level's depth is from the crystal's own cell, and the screening part from two runs of the supercell with the same settings, with the hole and without. There the hole's atom is a species of its own, and the others may have softer PAW files.", "The reference was calculated at its measured structure."], "caution": "Some of these results are doubtful; see the notes after them.", "structure": {"origin_choice": 2, "cell": {"a": 6.566}, "sites": [["Sn", "8a", 0.125, 0.125, 0.125]], "relaxed_in": "r²SCAN", "starting_structure": "a measured one from the Crystallography Open Database"}, "values": {"binding_energy_from_the_fermi_level_eV": 485.17, "binding_energy_shift_eV": 0.27, "initial_state_part_eV": 0.07, "screening_part_eV": 0.2, "counted_from": "the Fermi level", "reference_counted_from": "the Fermi level"}, "ground_state": {"method": "r²SCAN", "program": "our DFT code", "energy_above_hull_meV_per_atom": 0, "magnetic_order": "none"}, "notes_on_the_results": {"notes": ["The crystal has too few states at the Fermi level to take the hole's electron, so the supercell is left charged, with no correction for that. The energies may be too low by 0.1 to 0.3 eV.", "The remaining notes are on the crystal's structure and ground state.", "The ground state's bands, in r²SCAN, touch or overlap only slightly, and that functional can close a real gap."]}, "run_times": {"this_property": ["VASP, r²SCAN ground state with its core levels, 2 runs (2 atoms): 38 s (14×14×14 k-mesh) and 51 s (4,320 k-points) on 16 vCPUs (AMD EPYC).", "VASP, r²SCAN ΔSCF core-level binding energy from a ground state and a core-hole run, 3 runs (32 atoms, 3×3×3 k-mesh): 2.2 to 2.8 min each on 16 vCPUs, summing to 7.3 min.", "Together these used 2.4 vCPU-hours.", "Its runs, timed or not, include those on its reference."]}}